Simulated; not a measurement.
{"formula": "Zn5Te4S", "space_group": "Imm2", "property": "point defect", "of": {"defect": "interstitial Te"}, "method": {"name": "HSE06 supercell at one k-point, with the atoms held where r²SCAN+rVV10 left them after a search in PBEsol, and corrected for its size", "program": "VASP 6.6.1, with our DFT code for the band gap and the permittivities, and pydefect 0.10.1 for the correction"}, "notes": ["Charges from +2 to −2 were calculated, in a supercell of 50 atoms whose images lie 10.3 Å apart. There, at one mean-value k-point, away from Γ, VASP relaxed 23 defect structures with PBEsol, and then, with r²SCAN+rVV10, the best at each charge that the defect held. A relaxation stops, often at its first step in the second functional, once it is predicted to gain under 4 meV more in the first or 8 meV in the second, and that gain is counted. One that runs out of steps may have up to 50 meV left. The size correction (after Kumagai and Oba) uses a static permittivity of 10.1 to 10.5 by axis.", "Each charge's spin was chosen at a k-point that splits degenerate levels, and in PBEsol unless another came close there, so a higher one may be the true one. Only its likeliest places were calculated, so a lower one may have been missed. Only the nearest neighbours are listed, so longer bonds may be left out.", "The remaining notes are on the crystal's structure and ground state.", "The gap in r²SCAN+rVV10 is typically 20 to 30% too narrow, by our tests.", "With spin–orbit coupling a gap in r²SCAN+rVV10 is usually too narrow, so it needn't be nearer the real one than the gap without."], "caution": "Some of these results are doubtful; see the notes after them.", "values": {"host_band_gap_eV": 1.97, "stable_charges": [1, 0], "transition_levels": [{"charges": "+1/0", "above_valence_band_eV": 0.01, "below_conduction_band_eV": 1.96}]}, "structure": {"cell": {"a": 4.204, "b": 21.059, "c": 5.909}, "sites": [["Zn", "2a", 0, 0, 0], ["Zn", "4d", 0, 0.2007, 0.0522], ["Zn", "4d", 0, 0.4113, 0.0535], ["Te", "4d", 0, 0.0953, 0.2894], ["Te", "4d", 0, 0.3048, 0.2916], ["S", "2b", 0, 0.5, 0.2928]], "relaxed_in": "r²SCAN+rVV10", "starting_structure": "a calculated one, made by putting other elements into a structure from the Materials Project or the Crystallography Open Database and relaxing it with the learned potential PET-OMat"}, "ground_state": {"method": "r²SCAN+rVV10", "program": "our DFT code", "energy_above_hull_meV_per_atom": 30, "magnetic_order": "none"}, "notes_on_the_results": {"notes": ["VASP then ran HSE06 on six of the defect's structures and on the perfect cell, with the atoms held. Those are the states that were stable in r²SCAN or might become so, and the hybrid hasn't tested any other charge. The valence-band top is the perfect cell's highest level, moved by r²SCAN's step from its k-point to the true top, and the gap of 2.0 eV is HSE06's by our DFT code. These values leave out spin–orbit coupling, which narrows the ground state's gap by 0.16 eV.", "As the Fermi level rises through the gap, the defect's charge goes from +1 to 0. (+1/0) lies 0.01 eV above the valence-band top and 1.96 eV below the conduction-band bottom. No negative state was found to be stable in the gap (though the crossing (0/−2) lies only 0.05 eV inside the conduction band).", "Counting from the valence-band top, the study from r²SCAN+rVV10's energies, in the same gap, has (+1/0) at 0.06 eV; (0/−2) at 1.89 eV.", "At a charge of 0, it has 1 S at 2.36 Å and 2 Zn at 2.57 Å, and one S atom has moved 1.3 Å away from it. At a charge of +1, with one unpaired electron and 48% of the atoms' spin on one Te, it has 2 Zn at 2.52 to 2.94 Å, 1 S at 2.52 Å and 1 Te at 2.90 Å, and one S atom has moved 1.0 Å away from it.", "The level (+1/0) lies so near the valence-band top that the charge +1 may not be stable."], "on_the_method": {"known_error": "This sort of defect wasn't checked systematically, but donors' levels deeper than 0.1 eV were 0.3 eV from measured ones on average, and anion vacancies' 0.5 eV."}}, "run_times": {"this_property": ["Our DFT code, r²SCAN single point, 2 runs (10 atoms): 11 s (40 k-points) and 23 s (200 k-points) on 4 vCPUs (AMD EPYC).", "Our DFT code, r²SCAN single point with band energies, 3 runs (10 atoms): from 10 s (40 k-points, bands at 8 k-points) to 23 s (40 k-points, bands at 60 k-points) on 4 vCPUs, summing to 46 s.", "Our DFT code, HSE06 single point with band energies (10 atoms, 48 k-points, bands at 1 k-point): 91 s on 16 vCPUs (AMD EPYC).", "Our DFT code, r²SCAN DFPT Γ-point phonons, permittivity and Born charges with their ground state (10 atoms, 64 k-points, 432-point k-mesh for the density and further k-points of its own for the field's response): 7.2 min on 4 vCPUs (Intel Xeon Platinum 8488C).", "pydefect, finite-size charge corrections, 31 runs: 2 to 5 s each on 4 vCPUs, summing to 77 s.", "Its runs, timed or not, include those on the perfect crystal, and the semilocal search for the defect's structures."]}}